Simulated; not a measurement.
{"formula": "Sc6SiTe3S2", "space_group": "C2/m", "property": "optical response and colour of a metal", "method": {"name": "r²SCAN", "program": "dft", "known_error": "In our tests on 21 metals, its reflectance near 633 nm missed the measured one by 4 percentage points in the median, but by 19 to 28 in copper, TiN and AuAl₂, and in an earlier test by 38 in VN."}, "notes": ["The spectrum is that of independent particles, without local fields or spin–orbit coupling. The free electrons' damping isn't calculated, but taken as 0.1 eV. The transitions between bands are smeared by 0.1 eV, and their lifetimes, which would smooth peaks and dips, are left out.", "A reflectance is a flat surface's at normal incidence, and the colour is that of its mirror reflection in daylight. They and ε are means over polarisations. The film is free-standing and has that mean ε, and the sunlight is AM1.5G. The sphere is far smaller than the wavelength, and a value for a range is a mean over photon energy. The dip is the lowest clear local minimum from 390 to 750 nm, and its place is only rough.", "The lowest plasmon is taken as the first energy at which ε₁ rises through zero with an ε₂ under 2, or under 5 if that zero is sharp. The strongest peak of energy loss can lie far higher. Over 8 eV ε₁ often grazes zero, so the plasmon can be many eV wide, and another zero could have counted. Its energy hasn't been tested against measurement."], "structure": {"cell": {"a": 6.769, "b": 11.721, "c": 7, "beta": 108.8}, "sites": [["Sc", "4i", 0.2613, 0, 0.7936], ["Sc", "8j", 0.2342, 0.1652, 0.2067], ["Si", "2a", 0, 0, 0], ["Te", "2d", 0, 0.5, 0.5], ["Te", "4h", 0, 0.1672, 0.5], ["S", "4g", 0, 0.3334, 0]], "relaxed_in": "r²SCAN", "starting_structure": "a calculated one from the Alexandria database"}, "values": {"unscreened_plasma_energy_of_free_electrons_eV": 3.32, "least_unscreened_plasma_energy_over_polarisations_eV": 1.98, "polarisation_of_plasmon_and_onset": "in the direction in which the crystal conducts best", "lowest_plasmon_eV": 17.57, "interband_onset_eV": null, "reflectance_percent": {"450 nm": 31, "550 nm": 35, "633 nm": 39, "650 nm": 40}, "permittivity_at_633_nm": {"ε1": 3.0, "ε2": 12}, "dip_in_reflectance": {"wavelength_nm": 440, "reflectance_percent": 30}, "interband_ε2": {"0.5 eV": 32, "0.75 eV": 9.1, "1 eV": 3.8, "1.25 eV": 5.1, "1.5 eV": 9.9, "2 eV": 11, "3 eV": 7.5, "5 eV": 7.2}, "colour_CIELAB": {"L*": 66, "a*": 3, "b*": 6, "C*": 7}, "sunlight_absorbed_by_an_opaque_piece_percent": 58, "daylight_through_a_10_nm_film_percent": 43, "width_of_hyperbolic_range_eV": 0.49, "absorption_of_a_small_sphere_in_water_um2_per_um3": {"400 to 700 nm": 17, "700 to 1350 nm": 10}, "mean_interband_ε2_from_800_to_2500_nm": 9.5}, "ground_state": {"method": "r²SCAN", "program": "dft", "energy_above_hull_meV_per_atom": 22, "magnetic_order": "none"}, "notes_on_the_results": {"notes": ["The free electrons' plasma energy is 3.32 eV (3.8 along b, 3.8 along a and 2.0 perpendicular to the ab plane). The plasmon is given for light polarised in the direction in which the crystal conducts best. That polarisation's ε₁ first rises through zero at 1.30 eV, but with an ε₂ of 5.7 that is too damped to count as a plasmon. The lowest zero that is sharp, or has little loss, is the plasmon at 17.57 eV.", "Up to 8 eV, the mean ε₂ of the transitions between bands has local peaks of 15 at 1.7 eV and 9.7 at 4.2 eV. For light polarised in the direction in which the crystal conducts best, the ε₂ of the transitions between bands is already over 1 at 0.3 eV, the lowest energy that is looked at, so no onset is given. A clear window, in which it stays under 1 just above the plasmon, is looked for only where the plasmon lies under 5 eV.", "At 633 nm, by axis, ε is 2.7 + 18i perpendicular to the ab plane, 3.0 + 8.6i along b and 3.4 + 8.3i along a. Depending on the polarisation, the reflectance runs from 33 to 49%, a contrast of 16 points.", "Between 0.5 and 5 eV, a small sphere of it in water absorbs with its most prominent peak at 1.17 eV, where its cross-section for each volume is 16 μm² per μm³ and ε is −3.6 + 5.0i for the polarisation that absorbs most. By 5 eV that cross-section has risen further, to 50. The sphere's plasmon needs ε₁ near −3.5 and a small ε₂.", "From 0.64 eV to 1.13 eV the crystal is hyperbolic: ε₁ is negative for one polarisation and positive for another, and in both larger in size than ε₂. The loss matters least at 0.88 eV, where ε is −20 + 8.4i along b and 12 + 3.0i perpendicular to the ab plane. Its lower end is set by the positive ε₁, and just beyond it ε is 4.4 + 4.6i perpendicular to the ab plane. Its upper end is set by the negative ε₁, and just beyond it ε is −4.8 + 4.9i along b."]}, "run_times": {"this_property": ["r²SCAN single point with independent-particle optics (12 atoms, 240 k-points, 171 bands, k·p interpolation between the k-points): 75 s on 16 vCPUs (AMD EPYC)."]}}